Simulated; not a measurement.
{"step": "SiCl4* → SiCl3* + Cl*", "covered_by": "(Cp)*, 5 in the cell, or 3.4 a nm²", "abbreviations": {"Cp": "cyclopentadienyl, C5H5"}, "face": "CoSi₂(111)", "about": "Part of a network of reactions for the thermal atomic layer deposition of CoSi2 on itself. The slab was cut from the crystal at rev-vdW-DF2's lattice (a = 5.349 Å), and is 10.7 Å thick, with its lowest 50% of atoms held and Si outermost. In rev-vdW-DF2 it had the lowest surface energy of 18 endings of 9 low-index faces that aren't polar, each in its smallest cell, at chemical potentials midway between those of the film's equilibria with its two neighbouring solids. In rev-vdW-DF2's tests of this slab with Cl, CO and an adatom, a finer k-mesh than the energies' moved an energy of adsorption by up to 0.02 eV (1.6%), a wider cell (where the site was the same) by 0.01 eV (1.2%), and more held layers by 0.09 eV (7.5%), where the percentages are of those energies' mean size.", "method": "Plane-wave PAW DFT in our DFT code. rev-vdW-DF2 made the structures and vibrations, from starts that learned potentials proposed, and r²SCAN+rVV10, optB88-vdW and RPBE are single points on those structures. optB88-vdW is close kin to rev-vdW-DF2, so their agreement shows little. RPBE has no dispersion, so it binds large fragments too weakly, to the slab and to each other. A star marks what is adsorbed. Energies are electronic, with no zero-point energy unless they say so. PET-MAD ran with D3 dispersion. The slab is Co48Si96, with its lowest 72 atoms held, in a cell of 1.49 nm² by 30 Å, with a dipole correction. Its k-mesh is 2×2 shifted for structures and 3×3 shifted for energies, which are extrapolated from a Gaussian smearing of 0.2 eV. Each energy had a search for lower electronic states. rev-vdW-DF2's also tested for a magnet, and the other methods have spin only where it found one. In a bond or a structure the slab's atoms are marked (s) and the layer's (l), and z is from the slab's highest atom under the layer alone. Atoms count as bonded within 1.22 times the sum of their covalent radii plus 0.1 Å, and hollows of different stacking aren't told apart. Wavenumbers are with the slab held still, so by the reduced mass the stretch of a bond to one of its atoms is too low, by up to about half where that atom is much the lighter. The layer is held still too, so the stretch of a heavy atom's bond to one of its light atoms can be several times too low. The layer's copies are spectators, and whatever the equation names is added to them. Every structure has that same count, which stay whole on the slab but are arranged anew, and its energy is taken against the layer alone, as its own search arranged it, which needn't be the lowest way. What is added can squeeze the spectators into the rest of a small cell, which can cost more than on a wide face at this coverage. Only a metal atom that is added, bare or in a complex, may bond to spectators, and not if one of its ligands is their like. Any other bond to one counts as another species, and so as another step. Whether such a layer would form, or last at a process's temperature, isn't tested here. Each reactant and product is at its lowest found, in a cell of its own with the whole layer. But SiCl4* was sought by landing the free molecule, so a lower form may lie behind a barrier. A path may pass through such a form, and the values still count from the given one.", "the_layer_alone_in_rev-vdW-DF2": {"copies_by_their_bonds": {"C to 1 Si": 2, "C to 1 Co (×2); C to 1 Si": 2, "C to 1 Si (×3)": 1}}, "search": "The learned potential PET-MAD began 18 scans and 40 guesses with the bonds half made, tried tops in 96 further arrangements of the spectators, and refined the lowest. DFT tried 2 of its lowest paths, and a lower one may exist. Moves between sites, of the spectators too, are taken to be faster than the step.", "known_errors": ["Against 15 barriers of small molecules on Ru, Rh, Ir and NiAl, derived from measurements (three are those of functionals that match molecular beams, one of them RPBE), the mean absolute error was 0.41 eV (46% of the mean size) in rev-vdW-DF2, 0.50 (55%) in r²SCAN+rVV10, 0.35 (39%) in optB88-vdW and 0.16 (18%) in RPBE. On average rev-vdW-DF2 put the 7 from the gas 0.56 eV (77%) too low, the 5 splittings on the surface 0.29 eV (31%) too low and the 3 recombinations 0.28 eV (22%) too high. In rev-vdW-DF2, 29 differences between them of over 0.2 eV (0.87 on average) were 58% off, and 86% had the right sign. So rev-vdW-DF2 missed our pass mark (0.2 eV and 25%, with differences under 50% off and 85% right in sign). RPBE met it. Trends between faces are barely tested. No measured case had a halogen, a precursor or a large ligand, or was on Mo or a silicide.", "That check is of clean faces. Among spectators only two values were checked, water's binding among O on Ru and CO's barrier to burning among O on Rh (with 0.44 of a layer, against the measured 0.5), and the mean absolute error was 0.18 eV (20% of the mean size) in rev-vdW-DF2, 0.33 (37%) in r²SCAN+rVV10, 0.18 (21%) in optB88-vdW and 0.27 (30%) in RPBE. These are too few for a pass.", "A lower arrangement may exist. A fragment that is no step's reactant has seldom had such a start.", "Of 161 random states and tops on covered faces, a search twice as long from another seed found one lower by over 0.1 eV for 29 (18%), by 1.12 eV at most, and only a higher one for 25. It found one for 1 of the 2 that had none.", "In 14 random cases with no spin in the narrower cells, VASP's r²SCAN+rVV10 gave the saddles' heights over their two ends within 0.008 eV of this program's on average (1.0% of their mean size), and 0.04 eV at worst."], "outcome": "The top is a saddle that was converged on DFT's forces, with a negative curvature along its mode. DFT relaxations from its two sides gave the structures before and after it. Those could stop at 0.05 eV/Å, so either may be a shelf and no true minimum.", "top_above_the_reactants_eV": {"covered": {"rev-vdW-DF2": 1.63, "r²SCAN+rVV10": 1.91, "optB88-vdW": 1.55, "RPBE": 2.04, "range": "0.49 eV, 27% of their mean size (0.36 eV without RPBE)"}, "clean": {"rev-vdW-DF2": 1.06, "r²SCAN+rVV10": 1.06, "optB88-vdW": 1.14, "RPBE": 1.4}}, "top_above_the_free_molecule_eV": {"covered": {"rev-vdW-DF2": 1.21, "r²SCAN+rVV10": 1.45, "optB88-vdW": 0.96, "RPBE": 2.32, "range": "1.36 eV, 92% of their mean size (0.49 eV without RPBE)", "signs": "agree"}, "clean": {"rev-vdW-DF2": 0.66, "r²SCAN+rVV10": 0.64, "optB88-vdW": 0.63, "RPBE": 1.62}}, "rates": {"about": "By transition-state theory, at kT/h over the highest in free energy of the top and the two sides, with no tunnelling, diffusion or count of equivalent paths. Where two fragments meet, a constant is per site, and is to be multiplied by both coverages. The adsorbate's atoms vibrate harmonically on a rigid slab, with imaginary modes and those under 50 cm⁻¹ raised to that, which understates the entropy of what is loosely bound. They leave out the layer's own vibrations and the entropy of its arrangements. The products apart have no energy here, so no rise to them is counted.", "°C": [200, 300, 400], "forward": {"rev-vdW-DF2_zero_point_change_to_the_top_eV": -0.06, "rev-vdW-DF2_prefactor_over_the_top_at_300_°C_per_s": "1.4e+13", "log10_rate_constant_per_s": {"rev-vdW-DF2": [-3.7, -0.7, 1.4], "r²SCAN+rVV10": [-6.7, -3.2, -0.7], "optB88-vdW": [-2.8, 0.1, 2.1], "RPBE": [-8.0, -4.3, -1.6], "range": [5.2, 4.4, 3.7], "range_without_RPBE": [3.9, 3.3, 2.8]}}, "from_the_gas": {"about": "Of an ideal gas that is trapped at every collision, and then either leaves or takes this step, on 15 sites a nm². It assumes a free way to where the path begins, which may be a ready hole in the layer, so the real chance may be orders of magnitude lower.", "collisions_per_site_and_s_at_10_Pa": [6200.0, 5600.0, 5200.0], "log10_chance_per_collision_if_the_way_in_is_free": {"rev-vdW-DF2": [-15.5, -13.1, -11.4], "r²SCAN+rVV10": [-18.1, -15.2, -13.2], "optB88-vdW": [-12.9, -11.0, -9.5], "RPBE": [-27.4, -22.9, -19.7], "range": [14.5, 11.9, 10.2], "range_without_RPBE": [5.2, 4.2, 3.7]}}}, "in_rev-vdW-DF2": {"apart": {"SiCl4*": "it lies clear of the slab"}, "along_the_path": {"before": {"eV_against_the_top_on_the_structures_mesh": -0.8, "parting_Si2–Cl5_Å": 2.04, "bonded": "it lies clear of the slab"}, "top": {"eV_against_the_top_on_the_structures_mesh": 0.0, "parting_Si2–Cl5_Å": 2.76, "bonded": "Cl to 1 Si"}, "after": {"eV_against_the_top_on_the_structures_mesh": -0.03, "parting_Si2–Cl5_Å": 3.35, "bonded": "Cl to 1 Si"}}, "at_the_top": {"bonds_to_the_slab_Å": {"Cl5–Si(s)": [2.25]}, "own_bonds_Å": {"Cl1–Si2": 2.11, "Si2–Cl3": 2.11, "Si2–Cl4": 2.12}, "bader_charge_e": -0.86, "bader_charges_e": {"Cl1": -0.71, "Si2": 1.96, "Cl3": -0.72, "Cl4": -0.72, "Cl5": -0.67}, "work_function_eV": {"the_layer_alone": 4.11, "with_it": 4.95}, "moment_of_the_cell_μB": 0.46, "wavenumbers_cm-1": "55i 18 28 32 42 49 90 107 142 145 150 216 387 476 483", "to_the_nearest_spectators_Å": ["Cl5–H(l) 2.81", "Cl4–H(l) 2.91", "Cl4–H(l) 2.98"], "structure_Å": "Cl1 0.00 0.00 6.01; Si2 -1.49 0.52 4.62; Cl3 -2.63 2.04 5.54; Cl4 -2.76 -1.17 4.54; Cl5 -0.72 1.10 2.03; Si(s) -0.27 1.38 -0.16; H(l) -3.51 1.19 2.41; H(l) -1.64 -1.97 1.97; H(l) -5.72 -1.37 4.75"}}, "notes": ["Some of the clean face's values are from a cell of another width.", "In RPBE the reactant lies above the free molecule at this structure, so barriers and rates from that state mean little there."], "doubts": ["Some of these results are doubtful; see the notes after them."], "notes_on_the_results": {"doubts": ["The top, with the layer, moves an atom of the slab by about 0.77 Å, so it doesn't simply lie on the face as that was cut.", "Past the top one product has yet to bond to the surface. DFT didn't follow the rest of the way, so the barrier may be too low."]}, "run_times": ["a search for a fragment's layers with the learned potential PET-MAD (244 atoms): 6,794 s on 16 vCPUs (AMD EPYC).", "anneals by molecular dynamics, and relaxations with a learned potential, and not DFT (194 atoms): 137 s on one shared H100.", "relaxations with a learned potential, and not DFT (194 atoms): 3 s on one shared H100.", "rev-vdW-DF2 relaxation of a slab in our DFT code, 5 runs (194 atoms): 466 to 940 s each on 16 vCPUs (AMD EPYC, Intel Xeon).", "rev-vdW-DF2 single point on a slab in our DFT code, with a search for lower electronic states, 3 runs (194 to 199 atoms): 76 to 1,405 s each on 16 vCPUs (AMD EPYC).", "a search for a fragment's poses with the learned potential PET-MAD (149 atoms): 877 s on 16 vCPUs (Intel Xeon).", "a search for a step's saddles with the learned potential PET-MAD, 2 runs (149 to 199 atoms): 1,832 to 4,652 s each on 16 vCPUs (AMD EPYC).", "a search for a fragment's poses among spectators with the learned potential PET-MAD (199 atoms): 2,021 s on 16 vCPUs (AMD EPYC).", "rev-vdW-DF2 search for a saddle and its ends in our DFT code, with the learned potential PET-MAD choosing the steps (199 atoms): 11,827 s on 16 vCPUs (Intel Xeon).", "r²SCAN+rVV10 single point on a slab in our DFT code, with a search for lower electronic states (194 atoms): 447 s on 16 vCPUs (AMD EPYC).", "optB88-vdW single point on a slab in our DFT code, with a search for lower electronic states (194 atoms): 108 s on 16 vCPUs (AMD EPYC).", "RPBE single point on a slab in our DFT code, with a search for lower electronic states (194 atoms): 113 s on 16 vCPUs (AMD EPYC).", "r²SCAN+rVV10 single point on a slab in our DFT code, with a search for lower electronic states (199 atoms): 1,157 s on 32 vCPUs (Intel Xeon).", "optB88-vdW single point on a slab in our DFT code, with a search for lower electronic states (199 atoms): 1,225 s on 32 vCPUs (Intel Xeon).", "RPBE single point on a slab in our DFT code, with a search for lower electronic states (199 atoms): 1,000 s on 32 vCPUs (Intel Xeon).", "rev-vdW-DF2 force constants of an adsorbate by finite differences in our DFT code (199 atoms): 906 s on 16 vCPUs (AMD EPYC)."]}